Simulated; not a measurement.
{"formula": "Y10Sb3Se7", "space_group": "C2/m", "property": "Mössbauer parameters", "of": {"nucleus": "121Sb"}, "method": {"name": "r²SCAN+rVV10", "program": "dft", "known_error": "In our tests its isomer shifts missed 16 measured ones by 0.5 mm/s on average, and its quadrupole couplings missed 83 measured ones of various elements, three of them Sb's, by 10% in the median."}, "notes": ["The parameters are for atoms at rest. Velocities are for the γ ray of 37.13 keV. The coupling is eQVzz, for the ground level's tabulated quadrupole moment Q of −543 mb (Stone, IAEA, INDC(NDS)-0833, 2021). A site's number counts its element's sites in the structure's order.", "The isomer shift is against InSb, from the density at the nucleus by a straight line that is fitted to the measured shifts of 16 sites. In our tests that line put InSb itself at +0.47 mm/s, and not at zero. How well it ranks similar crystals hasn't been tested.", "Spin–orbit coupling is left out, which can move the gradients at and beside Sb. In our tests it moved some heavy elements' by next to nothing, and Bi's in Bi₂Se₃ by over half."], "caution": "Some of these results are doubtful; see the notes after them.", "structure": {"cell": {"a": 7.216, "b": 20.785, "c": 7.189, "beta": 109.39}, "sites": [["Y", "4i", 0.2534, 0, 0.7424], ["Y", "8j", 0.2474, 0.3036, 0.2369], ["Y", "8j", 0.2521, 0.1005, 0.2528], ["Sb", "2a", 0, 0, 0], ["Sb", "4h", 0, 0.2968, 0.5], ["Se", "2d", 0, 0.5, 0.5], ["Se", "4g", 0, 0.2, 0], ["Se", "4g", 0, 0.4032, 0], ["Se", "4h", 0, 0.0995, 0.5]], "relaxed_in": "r²SCAN+rVV10", "starting_structure": "a guess, made by putting other elements into another crystal's structure, and relaxing or resizing it with learned potentials"}, "values": {"sites": {"Sb1": {"isomer_shift_mm_per_s": 1.78, "quadrupole_coupling_mm_per_s": -0.49}, "Sb2": {"isomer_shift_mm_per_s": 1.73, "quadrupole_coupling_mm_per_s": -0.47}}, "mean_isomer_shift_mm_per_s": 1.75}, "ground_state": {"method": "r²SCAN+rVV10", "program": "dft", "energy_above_hull_meV_per_atom": 8, "magnetic_order": "none"}, "notes_on_the_results": {"notes": ["At Sb1, a coarser mesh of k-points changes the quadrupole coupling by 0.14 mm/s.", "So its gradient, in 10²¹ V/m², isn't given as a value: Vzz = +1.11 towards a neighbouring Y and η = 0.27.", "At Sb2, a coarser mesh of k-points changes the quadrupole coupling by 0.12 mm/s.", "So its gradient, in 10²¹ V/m², isn't given as a value: Vzz = +1.07 at 77° to its shortest bond (to Y) and η = 0.31.", "By Löwdin's projections, Sb1's valence shell holds 1.47 s and 4.02 p electrons, of which the p orbital along the axis of Vzz holds 1.34 electrons, and the two across it 1.34 each on average; Sb2's valence shell holds 1.47 s and 4.00 p electrons, of which the p orbital along the axis of Vzz holds 1.33 electrons, and the two across it 1.33 each on average. These counts move charge from anions to cations, so they compare only between sites with like neighbours, and to about 0.03 electron. In our tests an imbalance of under 0.2 electron followed the gradient poorly. In a few test crystals an s electron was worth about −19 mm/s of shift, and a p electron +1."]}, "run_times": {"this_property": ["r²SCAN+rVV10 single point with electric field gradients, 2 runs (20 atoms): 53 s (216 k-points) and 95 s (360 k-points) on 16 vCPUs (Intel Xeon).", "r²SCAN+rVV10 single point (20 atoms, 216 k-points): 49 s on 16 vCPUs (AMD EPYC).", "Together these used 53 vCPU-minutes."]}}